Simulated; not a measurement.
{"formula": "GaN", "space_group": "P6_3mc", "property": "point defect", "of": {"defect": "Sb on Ga's site"}, "method": {"name": "r²SCAN supercell at one k-point, searched from several starting structures in PBEsol, corrected for its size, and set against HSE06's band edges, with the energies of the states that are stable or nearly so from a larger supercell of 140 atoms", "program": "VASP 6.6.1, with our DFT code for the band edges and the permittivity, and pydefect 0.10.1 for the correction", "known_error": "This sort of defect wasn't checked systematically, but donors' levels deeper than 0.1 eV were 0.4 eV from measured ones on average, and anion vacancies' 0.6 eV; formation energies were 0.5 eV off for Schottky and Frenkel pairs, nearly all in halides, and a like calculation of neutral oxygen vacancies was 0.8 eV off; those tests had no larger supercell."}, "notes": ["Charges from +2 to 0 were calculated, in a supercell of 72 atoms whose images lie 9.5 Å apart. There, at one mean-value k-point, away from Γ, VASP relaxed eleven defect structures with PBEsol, and then, with r²SCAN, the best at each charge that the defect held. A relaxation stops, often at its first step in the second functional, once it is predicted to gain under 4 meV more in the first or 8 meV in the second, and that gain is counted. One that runs out of steps may have up to 50 meV left. The size correction (after Kumagai and Oba) uses a static permittivity of 9.6 to 10.6 by axis.", "The remaining notes are on the crystal's structure and ground state.", "The gap in r²SCAN is typically 20 to 30% too narrow, by our tests."], "caution": "Some of these results are doubtful; see the notes after them.", "structure": {"cell": {"a": 3.183, "c": 5.183}, "sites": [["Ga", "2b", "1/3", "2/3", 0], ["N", "2b", "1/3", "2/3", 0.3768]], "relaxed_in": "r²SCAN", "starting_structure": "a calculated one from the Materials Project"}, "values": {"host_band_gap_eV": 3.2, "stable_charges": [2, 1, 0], "further_charges_may_be_stable": true, "transition_levels": [{"charges": "+2/+1", "above_valence_band_eV": 2.46, "below_conduction_band_eV": 0.74}, {"charges": "+1/0", "above_valence_band_eV": 2.79, "below_conduction_band_eV": 0.41}], "formation_energy_with_fermi_level_at_valence_band_top_eV": {"+2": -0.24, "+1": 2.22, "0": 5.01}, "formation_energy_with_fermi_level_in_mid_gap_eV": 2.96, "growth_for_these_energies": {"favours_the_defect": "most", "chemical_potentials_from_elements_at_0_K_eV": {"Sb": -0.19, "Ga": -0.28}, "in_equilibrium_with": ["N₂ gas at 1000 K and 1 bar", "solid GaSb from the Materials Project"]}, "unpaired_electrons": {"+2": 0, "+1": 1, "0": 0}, "capture_of_a_carrier": {"charge_before": 1, "captures": "hole", "zero_phonon_line_eV": 2.46, "relaxation_energy_eV": 0.64, "mean_phonon_energy_meV": 75, "huang_rhys_factor": 8.6, "classical_barrier_to_nonradiative_capture_eV": 1.29, "emission_peak_if_radiative_eV": 1.82, "emission_width_at_300_K_eV": 0.55}}, "ground_state": {"method": "r²SCAN", "program": "our DFT code", "energy_above_hull_meV_per_atom": 0, "magnetic_order": "none"}, "notes_on_the_results": {"notes": ["Aligned by the mean electrostatic potential, HSE06's valence-band top lies 0.56 eV below r²SCAN's, and its conduction-band bottom 0.30 eV above r²SCAN's, whose gap is 2.34 eV with the supercell's settings. Unless it is said below, a deep level stays put while those edges move, so its depth changes by that edge's shift.", "With r²SCAN, VASP also relaxed the states that are stable or nearly so in a larger supercell, of 140 atoms whose images lie 12.2 Å apart, and corrected them likewise. That changed their energies by −0.10 eV at +2, −0.03 eV at +1 and +0.03 eV at 0. The results include those changes, while the structures, the relaxation that follows a capture and any other state's energy are the first cell's. Counting from the valence-band top, the first cell alone gave (+2/+1) at 2.40 eV; (+1/0) at 2.72 eV.", "At a charge of +2, it has 4 N at 1.99 Å, where Ga had 4 N at 1.95 Å. At a charge of +1, with one unpaired electron and 84% of the atoms' spin on four N and one Sb, it has 4 N at 2.08 to 2.12 Å, where Ga had 4 N at 1.95 Å. At a charge of 0, it has 3 N at 2.09 Å, where Ga had 4 N at 1.95 Å (of which 1 N is now 2.68 Å away), and one N atom has moved 0.8 Å away from the defect's site.", "At a charge of +1 the defect can capture a hole from the valence-band top, which frees 2.46 eV. The atoms then move, by 1.0 amu^½ Å in mass-weighted distance, and give 0.64 eV to phonons, so the emission peaks at 1.82 eV. Of that relaxation, 0.15 eV is the correction for the cell's size, mostly for the ions' polarisation beyond it. The motion and its forces are only those within the cell. By the forces that set off that motion, the phonons' mean energy is 75 meV, and so the Huang–Rhys factor is 8.6. That makes the band 0.52 eV wide at half its height in the cold, and 0.55 eV at 300 K. The two states' parabolas cross 1.3 eV up, which is the classical barrier to capture without light. Any error in HSE06's gap passes into these energies. Stiff modes rule the phonons' mean energy, so the Huang–Rhys factor is a lower bound. In our tests in GaN, this method's emission peaks were 0.15 to 0.9 eV too low.", "No run was made at a negative charge, since the search stops where PBEsol shows no level of the defect's own for more electrons, so such a state isn't ruled out.", "N₂ is taken as no richer than at 1000 K and 1 bar, and all else is at 0 K. With the Fermi level less than 0.12 eV above the valence-band top its energy is below zero, so it would form until it had pushed the Fermi level back.", "Only the nearest neighbours are listed, so longer bonds may be left out. HSE06 often makes so wide a gap too narrow, by a few tenths of an eV or, in the widest, by over 2 eV, so levels may lie further from one edge or both than is given, and one just inside the true gap may be missed. The edges' error also passes into the formation energies of charged states, and of those with a shallow or localised carrier.", "The functionals r²SCAN and HSE06 agree that this defect can turn positive (a donor level), and that it is stable at a charge of +2, +1 and 0. A level counts here however deep it is, and needn't dope the crystal. Further charges may be stable in each. Of the levels that can be compared, (+2/+1) differs most: r²SCAN and HSE06 put it 77% and 84% of the way up their gaps, and differ by 7% of the gap. These results aren't independent: the hybrid starts from r²SCAN's structures and spins and tries no other charge, and r²SCAN takes HSE06's band edges. The defect wasn't calculated in DD-RSH-CAM.", "Across a series of dopants on Ga's site in this crystal, r²SCAN, HSE06 and DD-RSH-CAM mostly agree on the trend of the levels that all three give as values. Among 13 dopants, 24 pairs of those levels have the same charges and lie at least 5% of the gap apart in some functional, and all three put 23 of these pairs in the same order. That leaves out any level that one of them doesn't settle, on which they may agree less. On whether a dopant can turn positive, negative, both or neither anywhere in the gap, they agree for 11 of the 13 whose stable charges all three give."]}, "run_times": {"this_property": ["Our DFT code, r²SCAN single point (4 atoms, 245 k-points): 5 s on 4 vCPUs (AMD EPYC).", "Our DFT code, HSE06 single point (4 atoms, 245 k-points): 9 s on 16 vCPUs (AMD EPYC).", "Our DFT code, r²SCAN single point with band energies (4 atoms, 486 k-points, bands at 4 k-points): 3 s on 4 vCPUs (AMD EPYC).", "Our DFT code, r²SCAN DFPT Γ-point phonons, permittivity and Born charges with their ground state (4 atoms, 486 k-points, further k-points of its own for the field's response): 17 s on 4 vCPUs (AMD EPYC).", "pydefect, finite-size charge corrections, 12 runs: 1 to 3 s each on 4 vCPUs (AMD EPYC), summing to 26 s.", "Its runs, timed or not, include those on the perfect crystal, and any on an element, but not those behind its hull of competing phases."]}}